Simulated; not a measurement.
{"formula": "Ag2SiTe3", "space_group": "Cmc2_1", "property": "spontaneous polarisation and its reversal", "method": {"name": "r²SCAN+rVV10, with a search for a non-polar structure from which the Berry phase could be followed, at 0 K", "program": "The DFT code, with our own scripts for that search", "known_error": "In our tests on eight crystals a second program repeated the reference's energy within about 4 meV per atom, but those references all had sound paths to their crystals, and lay less than 200 meV per atom above them."}, "notes": ["The reference was relaxed with its symmetry held, and is given with its own axes, origin and order of sites.", "Of five far references that were found, DFT was given only the one that a learned potential, PET-OMat, chose after relaxing each itself. No value here is the potential's.", "The values leave out spin–orbit coupling.", "The remaining notes are on the crystal's structure and ground state.", "r²SCAN+rVV10 puts Cu's and Ag's filled d levels too high, so such a compound's gap is typically 0.6 to 1.1 eV too narrow, and can close."], "caution": "Some of these results are doubtful; see the notes after them.", "values": {"spontaneous_polarisation_μC_per_cm2": null, "switching_barrier_upper_bound_meV_per_atom": null, "polar_well_depth_upper_bound_meV_per_atom": null, "ideal_switching_field_upper_bound_MV_per_cm": null, "reference_energy_above_the_crystal_meV_per_atom": 162, "reference_structure": {"space_group": "Cmcm", "cell": {"a": 13.3, "b": 8.935, "c": 5.734}, "sites": [["Ag", "8g", 0.1624, 0.1498, 0.25], ["Si", "4c", 0, 0.66, 0.25], ["Te", "4c", 0, 0.3598, 0.25], ["Te", "8g", 0.1572, 0.8283, 0.25]]}}, "structure": {"cell": {"a": 13.09, "b": 7.636, "c": 7.179}, "sites": [["Ag", "8b", 0.159, 0.1581, 0], ["Si", "4a", 0, 0.3399, 0.472], ["Te", "4a", 0, 0.3473, 0.8393], ["Te", "8b", 0.1593, 0.186, 0.3817]], "relaxed_in": "r²SCAN+rVV10", "starting_structure": "a calculated one from the Alexandria database"}, "ground_state": {"method": "r²SCAN+rVV10", "program": "dft", "energy_above_hull_meV_per_atom": 22, "magnetic_order": "none"}, "notes_on_the_results": {"notes": ["No polarisation or barrier is given. The reference is a non-polar structure halfway to the reversed crystal, but it has no gap, or one under 0.15 eV, in r²SCAN+rVV10 (whose gaps are usually too narrow). Each atom is taken straight to a nearby place of its kind in the reversed copy, so routes on which a group turns far, and most on which layers slide, aren't tried.", "With no path to it, a reference this high says little of how firmly the crystal is polar, and no depth is given for the polar well.", "The search went on to far references, which take a large shear, or a shift of over 1.2 Å for some atom or 0.56 Å as a root mean square, but any that DFT was given couldn't be relaxed, or changed too far as it relaxed.", "The remaining notes are on the crystal's structure and ground state.", "Another structure of this formula, one built by analogy with a form of Ag₂SiS₃, in space group P2_1/c, lies 7 meV per atom below the crystal."]}, "run_times": {"this_property": ["r²SCAN+rVV10 relaxation, 4 runs (12 atoms): from 25 s (60 k-points, 15 steps) to 85 s (4×4×4 k-mesh, 28 steps) on 16 vCPUs (AMD EPYC), summing to 3.1 min.", "r²SCAN+rVV10 single point, 2 runs (12 atoms): 13 s (252 k-points) and 20 s (294 k-points) on 16 vCPUs (AMD EPYC).", "The learned potential PET-OMat, screening of polarisation-switching paths (12 atoms, 5 paths): 25 s on 4 vCPUs (Intel Xeon).", "Together these used 60 vCPU-minutes."]}}